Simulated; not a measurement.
{"formula": "Ba3AlO", "space_group": "Pm-3m", "property": "plasma frequency and Fermi velocity", "method": {"name": "r²SCAN+rVV10", "program": "The DFT code and BoltzTraP2 26.3.1", "known_error": "In our tests on 28 metals, its plasma frequencies missed the measured ones by 13% in the median and were mostly too high, most of all in the magnets Fe and FeSn, at 1.7 and 2.6 times the measured."}, "notes": ["BoltzTraP2 interpolated the bands from 60 irreducible k-points. The sums over the Fermi surface are at 300 K, without spin–orbit coupling. The plasma frequency is Drude's, unscreened. All electrons are taken to have one mean free path λ, which isn't calculated. Correlations that make electrons heavier are left out.", "These are the figures of the magnetic order that is given, and can change much with that order."], "caution": "The crystal's structure or ground state is in some doubt; see the notes after the results.", "structure": {"cell": {"a": 5.442}, "sites": [["Ba", "3c", 0, 0.5, 0.5], ["Al", "1a", 0, 0, 0], ["O", "1b", 0.5, 0.5, 0.5]], "relaxed_in": "r²SCAN+rVV10", "starting_structure": "a calculated one from the Alexandria database"}, "values": {"plasma_frequency_eV": 2.81, "rms_fermi_velocity_1e5_m_per_s": 3.8, "resistivity_times_mean_free_path_1e-16_ohm_m2": 25.4, "spin_polarisation_of_current_percent": -52}, "ground_state": {"method": "r²SCAN+rVV10", "program": "dft", "energy_above_hull_meV_per_atom": 17, "magnetic_order": "ferromagnetic"}, "notes_on_the_results": {"notes": ["The mean plasma frequency is 1.38 eV for the majority spin and 2.45 eV for the minority spin, which add in squares. In these sums the two spins have 0.20 and 0.47 states per eV and atom, with root-mean-square velocities of 3.42 and 3.95 × 10⁵ m/s. With one relaxation time, the current's spin polarisation is 52%, in favour of the minority spin.", "The remaining notes are on the crystal's structure and ground state.", "DFT often gives a metal weak moments that the real one lacks, so this one's may not be real."]}, "run_times": {"this_property": ["r²SCAN+rVV10 single point with band energies (5 atoms, 9×9×9 k-mesh, bands at 28 k-points, spin-polarised): 16 s on 4 vCPUs (AMD EPYC).", "r²SCAN+rVV10 single point with band energies, 2 runs (5 atoms, 9×9×9 k-mesh, spin-polarised): 7 s (bands at 60 k-points) and 17 s (bands at 320 k-points) on 16 vCPUs (AMD EPYC).", "BoltzTraP2, band interpolation and Boltzmann transport, 2 runs (5 atoms, 10 bands): 3 s (28 irreducible k-points) and 3 s (60 irreducible k-points) on 4 vCPUs (AMD EPYC).", "Together these used 7.9 vCPU-minutes."]}}